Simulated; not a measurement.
{"what": "Modifying a surface, as before an etch: added HCl, on bare AlN(10-10)", "coverage": "9 HCl molecules in the cell, which is 9.7 per nm², or 3/2 for each (1×1) cell of the unreconstructed face", "series": "The coverage changes, through 1, 2, 3, 4, 6 and 9 in the cell.", "method": "Plane-wave PAW DFT in our DFT code, with a smooth cutoff centred on 570 eV, a Γ-centred 2×2 mesh, a dipole correction, and Gaussian smearing of 0.02 eV, extrapolated to zero. Slabs and gases were relaxed in r²SCAN+rVV10. RPBE, rev-vdW-DF2 and HSE06 are single points on the r²SCAN+rVV10 structures and lattice, and of those only rev-vdW-DF2 has dispersion. The cell keeps the untreated lattice, so a modified layer can be strained. Energies have no zero-point, thermal or spin–orbit terms, and none is a barrier. Each slab's energy had a search for lower electronic states, spin-polarised ones included (a lighter one in HSE06). Each gas is the lowest of a few shapes, in each functional's own lowest spin, which needn't be the measured ground state.", "starting_surface": "Al₄₈N₄₈, over 92.6 Å². The slab was cut from the bulk crystal, with 4 bilayers and a bare, relaxed back. The lowest 2 are held.", "search": "Basin hopping with short anneals, on the learned potentials PET-MAD-XS and PET-MAD-S (1.6), which have no spin, tried 22,393 structures, with the added atoms on the surface, in its bonds and beneath it. From the lowest, 200 more were tried on another learned potential. In at least one round the lowest there didn't count, as part of its layer had come off or stood too high. The lowest structures on like materials and with other added elements were also tried here, first on a learned potential. The surface's own atoms could move, but none was added or lost. A structure didn't count if a molecule had come off (but for a hydride that hydrogen bonds hold), if two like added atoms had bonded, if one lay among the held atoms, or if it stood over 6 Å above the starting top. DFT calculated 21 of them and relaxed 14, with PET-MAD-S choosing the optimiser's steps. The lowest in this cell needn't be the real surface's form, nor one that it can reach.", "known_errors": "This surface's values haven't been checked against measurements. On elemental metals, r²SCAN+rVV10 overbound 14 measured adatoms by a mean 12% of their bonds (0.41 eV), and RPBE erred by 5%. Against nine measured enthalpies of reactions among main-group gases, the bare electronic energies were off by a mean 2% (0.16 eV) in r²SCAN+rVV10, 8% in RPBE, 5% in rev-vdW-DF2 and 2% in HSE06. Against four of tungsten's fluorides, which also lack spin–orbit coupling, r²SCAN+rVV10 overbound by a mean 7% (0.9 eV). Removal energies haven't been checked against measurements, and aren't etch rates. They can jump by several eV between coverages, with how well the hole heals. Of about 1,600 whose remaining atoms another calculation also reached, a fifth were over 10% lower with the rest in its lowest known form. RPBE's removal energies can be far below the others'. In one test each on Si, TiN and HfO₂, relaxing the slabs in RPBE at its own volume raised them by 1, 5 and 19% (up to 0.65 eV), which closed under a fifth of that difference. A second search, twice as hard and from another seed, ended over 0.05 eV a cell above or below the first in 3 of 78 plain overlayers, and in 33 of 76 rebuilt layers. Those 33 differed by a median 3% of the mean reaction energy (0.04 eV), and four by over 10%. On the same structures and one k-point, VASP differed from our DFT code by a mean 0.7% in both 173 reaction energies (0.01 eV) and 100 removal energies (0.03 eV). Lower structures can still have been missed. A rebuilt layer's shift of levels depends on the structure that its search ended in, which all the methods share. In 76 such layers a second search moved it by a mean 22% (0.24 eV) in r²SCAN+rVV10, and by up to 2 eV, with a change of sign. It moved 78 plain overlayers' shifts by a mean 4%, and seven of those by 0.05 to 0.5 eV.", "lowest_structure_in_r²SCAN+rVV10": "Back bonds broken in the cell: 3. Added atoms that lie beneath a neighbour, other than H on N, O or a halogen: 2. Atoms other than H, N, O, S and halogens that lie over 1.2 Å from the starting places that they best match: 1 Al (up to 6.2 Å; 1 lifted by over 1.5 Å, and at most 4.4). Still whole: 1 of the 9 HCl.", "reaction_energies_eV (negative is downhill)": [{"reaction": "HCl(g) → HCl(surface, split or whole)", "mean_from_the_starting_surface": {"r²SCAN+rVV10": -2.34, "RPBE": -1.78, "rev-vdW-DF2": -2.17, "HSE06": -2.11}, "methods_on_its_sign": "they agree", "mean_from_6_to_9_in_the_cell": {"r²SCAN+rVV10": -0.52, "RPBE": -0.31, "rev-vdW-DF2": -0.48, "HSE06": -0.37}}], "taking_off_an_atom": {"about": "The energy to take one atom of the surface into the gas, alone or with ligands from within 5 Å. PET-MAD-S ranked up to 12 unlike atoms that have enough within that reach, mostly with only their own and the nearest others, and DFT relaxed what the easiest of those left behind. That had no further search, so each value is an upper bound on its reaction's energy in this cell. A lone atom was taken from a modified site. Bonds and moves are net changes, since a like atom can drop into the hole. Only these products were tried.", "from_this_surface": [{"leaves_as": "AlCl₃(g)", "its_unpaired_electrons_in_r²SCAN+rVV10": 0, "energy_eV": {"r²SCAN+rVV10": 0.85, "RPBE": -0.12, "rev-vdW-DF2": 0.74, "HSE06": 0.33}, "methods_on_the_sign": "they disagree, though the two with dispersion agree", "bonds_cut": {"Al–Cl": 1}, "its_ligands": "It had 3 of its 3 ligands already.", "atoms_tried": 2, "largest_move_of_the_rest_Å": 0.33}, {"leaves_as": "NH₃(g)", "its_unpaired_electrons_in_r²SCAN+rVV10": 0, "energy_eV": {"r²SCAN+rVV10": 4.64, "RPBE": 3.97, "rev-vdW-DF2": 4.4, "HSE06": 4.48}, "methods_on_the_sign": "they agree", "bonds_cut": {"Al–N": 3, "N–H": 1, "Cl–H": 1}, "net_bonds_gained_by_the_rest": {"Al–Cl": 3, "Al–N": 1, "Cl–H": 1, "N–H": -1}, "its_ligands": "It had 1 of its 3 ligands, and took 2 from other atoms.", "atoms_tried": 5, "largest_move_of_the_rest_Å": 4.41, "with_the_rest_in_its_lowest_known_form": {"about": "Another calculation reached a lower structure of the remaining atoms, by taking NH₃ off the surface with added HCl (9 in the cell), in another structure of that surface. Getting there from this one may take several hops, which weren't calculated.", "energy_eV": {"r²SCAN+rVV10": 2.69, "RPBE": 2.15, "rev-vdW-DF2": 2.55, "HSE06": 2.49}}}]}, "the_modified_layer": {"about": "All in r²SCAN+rVV10, as means over each group. For the surface's own atoms, two numbers are the values before and after the modification. Bonds are judged by distance. A back bond joins two of the starting surface's atoms, other than H and terminal groups, and counts as broken once it's 25% longer or another atom has gone into it. ICOHP (more negative for a stronger covalent bond, and not a bond energy) and the bond order ICOBI come from our DFT code's own, still provisional projection, and compare only between bonds of the same elements. Bader's charges are left out where their basins are in doubt. Löwdin's depend on the projection, and show only trends.", "added_atoms": [{"atoms": "6 Cl, bonded to 1 Al", "height_over_those_Å": 1.65, "Bader_charge_e": -0.82, "Löwdin_charge_e": -0.28, "Cl–Al": {"length_Å": 2.106, "ICOHP_eV": -7.38, "ICOBI": 0.88}}, {"atoms": "1 Cl, bonded to 1 H", "height_over_those_Å": -0.18, "Bader_charge_e": -0.33, "Löwdin_charge_e": -0.18, "Cl–H": {"length_Å": 1.288, "ICOHP_eV": -7.87, "ICOBI": 0.9}}, {"atoms": "1 Cl, bonded to 2 Al, with at least one of those over 0.6 Å above it", "height_over_those_Å": 0.06, "Bader_charge_e": -0.87, "Löwdin_charge_e": -0.17, "Cl–Al": {"length_Å": 2.309, "range_Å": [2.21, 2.4], "ICOHP_eV": -4.89, "ICOBI": 0.55}}, {"atoms": "1 Cl, bonded to 1 Al, with at least one of those over 0.6 Å above it", "height_over_those_Å": -0.92, "Bader_charge_e": -0.82, "Löwdin_charge_e": -0.33, "Cl–Al": {"length_Å": 2.138, "ICOHP_eV": -6.47, "ICOBI": 0.76}}, {"atoms": "8 H, bonded to 1 N", "height_over_those_Å": 0.86, "Bader_charge_e": 0.41, "Löwdin_charge_e": 0.32, "H–N": {"length_Å": 1.027, "ICOHP_eV": -8.68, "ICOBI": 0.82}}, {"atoms": "1 H, bonded to 1 Cl", "height_over_those_Å": 0.18, "Bader_charge_e": 0.32, "Löwdin_charge_e": 0.27, "H–Cl": {"length_Å": 1.288, "ICOHP_eV": -7.87, "ICOBI": 0.9}}], "lowest_and_highest_added_atom_over_the_starting_top_Å": [-0.4, 5.14], "mean_distance_to_the_nearest_like_added_atom_Å": {"H": 2.77, "Cl": 3.35}, "the_surface's_atoms": [{"atoms": "5 Al, bonded to 1 Cl of the added atoms", "rise_Å": 0.27, "Bader_charge_e": [2.43, 2.5], "change_of_Löwdin_charge_e": -0.12, "back_bonds_an_atom": {"before": 3.0, "kept": 3.0}, "kept_back_bonds": {"to": "N", "length_Å": [1.81, 1.884], "ICOHP_eV": [-6.41, -5.37], "ICOBI": [0.776, 0.582]}}, {"atoms": "1 lifted Al, bonded to 4 Cl of the added atoms", "rise_Å": 4.4, "Bader_charge_e": [2.43, 2.47], "change_of_Löwdin_charge_e": -0.26, "back_bonds_an_atom": {"before": 3.0, "kept": 0.0, "broken": 3.0}}, {"atoms": "8 N, bonded to 1 H of the added atoms", "rise_Å": -0.03, "Bader_charge_e": [-2.45, -2.09], "change_of_Löwdin_charge_e": 0.07, "back_bonds_an_atom": {"before": 3.2, "kept": 2.9, "broken": 0.4}, "kept_back_bonds": {"to": "Al", "length_Å": [1.829, 1.873], "ICOHP_eV": [-6.43, -5.65], "ICOBI": [0.735, 0.598]}}], "broken_back_bonds_in_the_cell": 3, "held_by_hydrogen_bonds_alone": {"HCl": 1}}, "levels_eV": {"about": "The edges are the highest filled and lowest empty levels on the mesh, from the vacuum over the top face. The whole slab's are often states of its untreated back, so the upper half's take only levels with a third or more of their weight above about the starting slab's middle, and can jump by 1 eV or more as a level crosses that share. They are a thin slab's, which may be surface states, and aren't the bulk's ionisation energy or electron affinity.", "edges": {"r²SCAN+rVV10": {"before": {"whole_slab": [-5.83, -2.68], "upper_half": [-5.83, -2.68]}, "after": {"whole_slab": [-8.3, -5.38], "upper_half": [-8.3, -3.49]}}, "HSE06": {"before": {"whole_slab": [-6.3, -2.43], "upper_half": [-6.3, -2.43]}, "after": {"whole_slab": [-8.95, -5.28], "upper_half": [-8.95, -3.35]}}}, "rise_of_the_vacuum_level_over_the_held_atoms'_potential": {"r²SCAN+rVV10": 2.83, "RPBE": 2.82, "rev-vdW-DF2": 2.63, "HSE06": 2.97}}, "other_structures": {"others_that_r²SCAN+rVV10_relaxed_to_within_0.01_to_0.2_eV_a_cell": 4, "some_with_other_sites_or_bonds (which needn't be the next lowest)": [{"r²SCAN+rVV10_energy_above_this_one_eV_a_cell": 0.03, "added_atoms": "8 H bonded to 1 N; 7 Cl bonded to 1 Al; 1 Cl bonded to 1 H; 1 Cl bonded to 2 Al, with at least one of those over 0.6 Å above it; 1 H bonded to 1 Cl. Broken bonds of the surface's own: 3."}, {"r²SCAN+rVV10_energy_above_this_one_eV_a_cell": 0.07, "added_atoms": "9 H bonded to 1 N; 4 Cl bonded to 1 Al; 4 Cl bonded to 2 Al; 1 Cl bonded to 2 Al, with at least one of those over 0.6 Å above it. Broken bonds of the surface's own: 3."}, {"r²SCAN+rVV10_energy_above_this_one_eV_a_cell": 0.29, "added_atoms": "9 H bonded to 1 N; 4 Cl bonded to 2 Al; 3 Cl bonded to 1 Al; 1 Cl bonded to 1 Al, with at least one of those over 0.6 Å above it; 1 Cl bonded to 2 Al, with at least one of those over 0.6 Å above it. Broken bonds of the surface's own: 3."}]}, "structure": {"about": "Relaxed in r²SCAN+rVV10, in Cartesian Å, and without its 48 deepest atoms.", "cell": [[10.556, 0.0, 0.0], [-4.685, 8.773, 0.0], [0.0, 0.0, 28.0]], "added": ["Cl 6.77 6.60 16.00", "Cl -0.65 8.28 16.00", "H 0.15 2.99 14.64", "Cl -0.44 4.12 14.46", "Cl 1.31 0.84 14.14", "Cl -1.85 6.75 13.05", "Cl 5.79 5.26 12.96", "Cl 1.01 8.35 12.96", "Cl 8.66 1.13 12.94", "Cl 2.85 3.66 12.94", "H 1.50 0.49 11.85", "H -0.64 4.49 11.82", "H 6.97 3.42 11.82", "H 1.89 6.34 11.82", "H 4.23 1.95 11.81", "H 4.64 7.80 11.81", "H 1.06 3.22 10.46", "H -0.52 2.37 10.46"], "others": ["Al -2.47 7.91 15.06", "Al 2.95 4.40 10.95", "Al 8.00 1.46 10.95", "Al 5.67 5.83 10.92", "Al 0.61 8.77 10.92", "Al -2.13 7.28 10.92", "N 1.66 0.19 10.87", "N 7.12 3.11 10.85", "N 2.06 6.05 10.85", "N 4.40 1.65 10.84", "N 4.79 7.50 10.84", "N -0.68 4.58 10.81", "Al -2.31 4.40 10.04", "Al 0.37 5.83 10.04", "N 7.31 6.06 10.03", "N -0.49 7.53 10.03", "Al 2.73 1.47 10.02", "Al 0.00 0.01 10.02", "N 6.93 0.22 10.02", "N 4.57 4.60 10.02", "Al 5.46 2.95 10.01", "Al 3.12 7.34 10.01", "N 1.94 3.16 9.94", "N 9.59 1.61 9.94", "N 3.01 0.95 8.23", "N -4.41 8.26 8.23", "Al 7.04 6.58 8.23", "Al -0.77 8.04 8.23", "N 5.75 2.41 8.22", "N 3.41 6.80 8.22", "Al 4.29 5.12 8.22", "N 8.48 3.89 8.22", "Al 6.65 0.74 8.22", "N 0.67 5.35 8.22", "Al 1.55 3.69 8.18", "Al 9.37 2.22 8.18", "Al -0.98 5.14 7.34", "Al 1.36 0.74 7.33", "Al 6.83 3.67 7.33", "Al 1.76 6.60 7.33", "Al 4.10 2.20 7.33", "Al 4.50 8.05 7.33", "N -1.87 6.81 7.33", "N 5.94 5.34 7.33", "N 0.87 8.27 7.32", "N 0.47 2.42 7.32", "N 8.29 0.95 7.31", "N 3.21 3.88 7.31"]}, "beyond_DFT": {"method": "The RPA is exact exchange and the random-phase approximation's correlation on PBEsol's orbitals, in our DFT code, as single points without spin on the r²SCAN+rVV10 structures, and rSE adds renormalised single excitations. The slabs have one shifted k-point, or 2×2 where that needed a large correction, and 10 Å or more of vacuum, and the response a cutoff of 200 eV, with our DFT code's own corrections for the mesh and that cutoff. A 2×2 mesh moved three such energies by at most 2%, and six with large corrections by 1 to 22% (about 0.02 eV at most). 400 eV moved three on Si(100) by about 1%. These values haven't been checked against measurements.", "k_mesh": "1×1", "reaction": "HCl(g) → HCl(surface, split or whole)", "mean_from_the_starting_surface_eV": {"RPA": -2.17, "RPA+rSE": -2.2}}, "run_times": ["r²SCAN+rVV10 relaxation of the starting surface in our DFT code, with other functionals' single points (96 atoms): 544 s on 16 vCPUs (Intel Xeon).", "r²SCAN+rVV10 relaxations of a gas in our DFT code, with other functionals' single points, 3 runs (2 to 4 atoms): 56 to 291 s each on 8 vCPUs (AMD EPYC).", "relaxations with the treatment undone, on the learned potential PET-MAD-S (1.6): 38 s on 16 vCPUs (Intel Xeon 6975P-C).", "HSE06 single points in our DFT code, from r²SCAN+rVV10's states (96 atoms): 525 s on 32 vCPUs (AMD EPYC 9755).", "basin hopping on the learned potentials PET-MAD-XS and PET-MAD-S (1.6), 2 runs (114 atoms): 3,612 to 4,208 s each on 16 vCPUs (AMD EPYC).", "random changes to structures, with no calculation: 6 s on 4 vCPUs (AMD EPYC).", "relaxations with a learned potential, and not DFT, 4 runs (114 atoms): 2 to 34 s each on one shared H100.", "r²SCAN+rVV10 relaxations of a coverage's candidates in our DFT code, with other functionals' single points, 3 runs (114 atoms): 281 to 3,410 s each on 16 vCPUs (AMD EPYC 9755, Intel Xeon, Intel Xeon 6975P-C).", "r²SCAN+rVV10 relaxations of the surfaces that products leave behind, in our DFT code, with other functionals' single points, 2 runs (110 atoms): 336 to 1,311 s each on 16 vCPUs (AMD EPYC 9755, Intel Xeon Platinum 8488C).", "HSE06 single points in our DFT code, from r²SCAN+rVV10's states (114 atoms): 57 s on one H100.", "the RPA on PBEsol's orbitals, in our DFT code, 3 runs (2 to 114 atoms): 12 to 39 s each on one H100."]}